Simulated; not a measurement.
{"material": "amorphous SiO₂/largely crystalline HfO₂ with an oxide layer of 75% Mg and 25% La", "family": "dipole layers between amorphous silica and largely crystalline hafnia", "design": {"dopant": "La", "codopant": "Mg", "share": 75}, "added_cations_1e14_per_cm2": {"La": 1.81, "Mg": 5.44}, "method": "Learned potentials made this structure. NEP89 quenched the two films, and PET-MAD relaxed them, and then, with every mass set to 25 u, melted the middle of the stack at 5000 K, held it at 3200 K for 4.5 ps, cooled it to 1400 K in 9 ps and then to 100 K, and relaxed it. r²SCAN at 500 eV (PAW, Γ point, dipole correction) then relaxed it for up to 12 steps, towards 0.12 eV/Å. Atoms tagged 0 stayed where the potentials put them, and those tagged 2 moved as one body. The undoped stacks' and crystalline oxides' values were calculated beforehand in the DFT code, with the same PAW files. A threshold shift is the vacuum step of a blank, which is the same stack with a layer of HfO₂, less this stack's.", "check_against_measurements": "This method missed its check: for six elements, differences between mean shifts were 0.32 V off, where 0.25 was allowed and predicting no change gives 0.44. That supports a large change's direction, and not its size. The other quantities are unchecked.", "limits": "There is no silicon channel, gate metal or fixed charge, and the layer was put at the interface by hand. The potentials have no explicit long-range electrostatics. PET-MAD's energies favour large dipoles more than r²SCAN's do, so it probably exaggerates differences between layers. The slab's free faces can set its gap. The melt's height is fixed by an assumed volume for each oxide, which the added thickness mostly repeats.", "note": "This is one small glass. Its step scatters from glass to glass by 0.6 to 1.2 V, depending on the layer, so only the mean of many is a prediction. A state's shares are as the DFT code divides it among the atoms, and another division would give other shares.", "zero_of_the_shifts": "The blank only adds HfO₂ to HfO₂, which should shift nothing, yet its vacuum step lies 0.26 ± 0.05 V from that of the stack with no layer, for an unknown cause. So the zero of these shifts is unsure by about that much, and those from the blank were mostly more negative than the measured ones.", "threshold_shift_of_all_cells_V": {"mean": -0.414, "standard_error": 0.083, "cells": 127, "mean_from_the_stack_with_no_layer": -0.152}, "r2SCAN": {"vacuum_step_hafnia_less_silica_eV": 0.792, "slab_gap_eV": 3.537, "highest_filled_state_shares": {"Si": 0.0, "O": 0.95, "Hf": 0.05, "La": 0.0, "Mg": 0.0}, "lowest_empty_state_shares": {"Si": 0.25, "O": 0.67, "Hf": 0.0, "La": 0.0, "Mg": 0.07}, "threshold_shift_V": -2.318, "largest_force_left_eV_per_angstrom": 0.218, "dopants": {"La": {"effective_coordination_number": 5.31, "oxygen_bond_angstrom": 2.448, "share_of_its_oxygens_on_Si": 0.82, "share_of_its_oxygens_on_Hf": 0.45}, "Mg": {"effective_coordination_number": 3.95, "oxygen_bond_angstrom": 2.01, "share_of_its_oxygens_on_Si": 0.82, "share_of_its_oxygens_on_Hf": 0.41}}, "Si_O_Si_bridges": 37, "oxygens_on_one_Si": 22, "O_O_bonds": 0}, "structure_from_the_learned_potentials": {"cell_angstrom": [10.5, 10.5, 29.0], "elements": "Si Si O O Si O Si O Si Si O O O O O O Si O O Si O O Si O O O O O Si O O O O Si O O Si Si O O Si O Si Si O O Si Si O O O O O O Si O O O O O O O Si O O Si O Si Si O O Si O O O Hf Hf O Hf Hf O Hf Hf O O O O O O Hf O O O O O O O O O Hf Hf O O O Hf Hf O O O Hf O O O O Hf O Hf O O Hf Hf O Hf Hf Hf Hf O O O O O Hf O Hf O O O O O Hf O O O Hf O O La O O O La Mg Mg Mg O Mg Mg Mg O O O", "tags": "10101111000111100010000110110000000110011110001110101001110001100001000111221222111212212211122122212112111212222121112212112121112222112121112211111111111111111", "positions_angstrom": [[9.653, 6.341, 12.286], [3.743, 7.962, 6.496], [8.849, 4.934, 12.304], [6.683, 7.696, 8.391], [8.389, 5.705, 16.847], [1.276, 7.792, 9.852], [5.935, 9.805, 12.435], [2.667, 5.582, 9.612], [7.82, 4.75, 7.549], [2.595, 2.684, 7.826], [5.491, 1.182, 6.662], [0.799, 3.564, 14.527], [6.396, 5.931, 13.5], [4.43, 10.016, 12.943], [5.946, 9.881, 10.779], [7.615, 5.301, 9.068], [2.109, 6.927, 8.806], [10.08, 1.79, 8.662], [6.309, 6.586, 10.846], [6.416, 6.373, 9.276], [4.412, 10.348, 8.624], [3.906, 3.559, 8.145], [4.159, 0.345, 7.088], [6.981, 0.332, 13.086], [4.144, 7.063, 12.29], [9.396, 4.462, 7.386], [5.209, 3.004, 13.024], [4.569, 1.57, 10.925], [6.806, 7.455, 6.779], [1.114, 6.364, 7.674], [6.284, 1.548, 9.159], [2.072, 2.208, 9.262], [2.573, 7.153, 5.644], [4.028, 4.717, 9.266], [5.128, 5.672, 8.613], [0.394, 1.413, 11.2], [10.178, 8.185, 9.909], [6.64, 1.864, 7.594], [7.368, 5.939, 6.524], [2.487, 3.177, 12.536], [2.266, 2.944, 14.134], [0.11, 3.794, 10.288], [0.442, 10.384, 11.803], [9.496, 8.738, 6.851], [3.752, 9.564, 6.196], [1.523, 3.654, 7.152], [7.274, 0.636, 14.687], [0.537, 2.292, 9.872], [4.474, 4.146, 10.68], [0.493, 5.216, 5.456], [6.472, 8.305, 12.833], [6.892, 3.44, 7.316], [2.255, 1.311, 14.275], [9.544, 8.254, 8.412], [1.056, 6.641, 6.082], [9.461, 7.036, 10.815], [10.087, 9.585, 10.641], [2.023, 10.004, 11.802], [3.296, 7.754, 8.06], [2.926, 1.389, 6.935], [8.011, 1.134, 7.196], [6.953, 3.234, 11.195], [5.374, 3.002, 11.457], [10.473, 7.84, 5.899], [5.292, 7.533, 6.164], [9.605, 1.288, 7.168], [10.063, 10.273, 6.786], [5.266, 0.514, 9.862], [0.107, 3.94, 6.448], [7.954, 8.522, 6.309], [10.096, 2.412, 6.06], [5.72, 6.858, 12.377], [3.154, 9.73, 19.308], [9.686, 6.411, 17.688], [1.76, 4.161, 21.727], [8.479, 0.66, 23.109], [4.473, 2.152, 16.294], [4.478, 7.666, 21.533], [3.233, 0.662, 23.118], [5.894, 2.412, 22.008], [1.013, 9.237, 16.336], [1.534, 9.434, 18.168], [1.704, 2.576, 18.452], [9.73, 4.165, 21.522], [0.401, 2.375, 19.957], [9.729, 0.663, 21.526], [4.529, 2.416, 23.485], [5.619, 9.502, 19.906], [4.478, 0.666, 21.53], [0.646, 5.912, 22.008], [0.426, 5.919, 19.852], [7.356, 9.681, 15.468], [5.289, 3.411, 17.539], [9.728, 7.664, 21.523], [1.759, 7.664, 21.728], [8.194, 0.695, 17.807], [9.777, 2.415, 23.483], [7.337, 9.413, 23.532], [7.336, 5.908, 23.537], [6.84, 9.524, 17.528], [5.894, 9.412, 22.01], [6.041, 1.582, 15.194], [0.3, 3.97, 17.894], [2.086, 2.413, 23.544], [9.26, 7.403, 19.525], [9.488, 0.79, 19.316], [2.412, 7.482, 18.449], [2.087, 9.413, 23.543], [8.113, 8.825, 18.868], [3.231, 7.663, 23.12], [7.008, 0.662, 21.717], [4.479, 4.17, 21.533], [1.758, 0.663, 21.73], [5.269, 8.288, 17.616], [0.646, 2.412, 22.012], [5.742, 2.438, 19.886], [4.51, 4.066, 19.361], [5.08, 5.972, 19.694], [9.778, 9.409, 23.483], [8.482, 7.659, 23.109], [9.33, 4.254, 19.4], [7.335, 2.41, 23.532], [4.443, 0.762, 19.391], [4.37, 7.899, 19.275], [0.645, 9.412, 22.011], [1.34, 5.819, 17.924], [7.009, 4.163, 21.718], [0.738, 5.897, 12.566], [7.954, 4.408, 17.746], [8.537, 1.63, 14.728], [7.005, 7.66, 21.725], [3.231, 4.162, 23.119], [9.777, 5.91, 23.48], [8.482, 4.16, 23.108], [0.171, 9.302, 19.669], [0.532, 0.86, 17.96], [4.528, 5.913, 23.494], [8.433, 2.5, 19.595], [2.085, 5.913, 23.539], [0.195, 5.451, 14.63], [2.794, 4.459, 18.306], [7.48, 6.934, 16.383], [4.53, 9.415, 23.489], [5.891, 5.91, 22.016], [3.194, 2.413, 19.792], [1.363, 6.11, 15.954], [0.165, 0.558, 15.29], [5.602, 0.693, 17.715], [8.213, 5.86, 19.96], [10.297, 10.205, 13.228], [7.26, 3.73, 13.806], [7.555, 7.576, 14.537], [7.026, 2.4, 18.193], [8.584, 4.11, 10.604], [8.938, 4.999, 15.441], [3.13, 8.626, 12.519], [3.202, 1.076, 12.482], [1.637, 4.538, 11.463], [3.051, 1.324, 17.448], [3.375, 3.424, 15.222], [9.344, 7.089, 13.68]]}, "structure_after_r2SCAN": {"cell_angstrom": [10.5, 10.5, 29.0], "elements": "Si Si O O Si O Si O Si Si O O O O O O Si O O Si O O Si O O O O O Si O O O O Si O O Si Si O O Si O Si Si O O Si Si O O O O O O Si O O O O O O O Si O O Si O Si Si O O Si O O O Hf Hf O Hf Hf O Hf Hf O O O O O O Hf O O O O O O O O O Hf Hf O O O Hf Hf O O O Hf O O O O Hf O Hf O O Hf Hf O Hf Hf Hf Hf O O O O O Hf O Hf O O O O O Hf O O O Hf O O La O O O La Mg Mg Mg O Mg Mg Mg O O O", "tags": "10101111000111100010000110110000000110011110001110101001110001100001000111221222111212212211122122212112111212222121112212112121112222112121112211111111111111111", "positions_angstrom": [[9.477, 6.448, 12.277], [3.743, 7.962, 6.496], [8.728, 5.012, 12.31], [6.683, 7.696, 8.391], [8.106, 5.9, 16.736], [1.25, 7.768, 9.856], [5.866, 9.849, 12.477], [2.659, 5.578, 9.589], [7.82, 4.75, 7.549], [2.595, 2.684, 7.826], [5.491, 1.182, 6.662], [0.723, 3.659, 14.524], [6.062, 5.852, 13.362], [4.367, 10.095, 12.96], [5.928, 9.928, 10.819], [7.615, 5.301, 9.068], [2.109, 6.927, 8.806], [10.08, 1.79, 8.662], [6.276, 6.65, 10.823], [6.416, 6.373, 9.276], [4.412, 10.348, 8.624], [3.906, 3.559, 8.145], [4.159, 0.345, 7.088], [6.891, 0.361, 13.171], [4.006, 7.22, 12.067], [9.396, 4.462, 7.386], [4.981, 2.826, 12.955], [4.49, 1.595, 10.82], [6.806, 7.455, 6.779], [1.114, 6.364, 7.674], [6.284, 1.548, 9.159], [2.072, 2.208, 9.262], [2.573, 7.153, 5.644], [4.028, 4.717, 9.266], [5.128, 5.672, 8.613], [0.272, 1.549, 11.189], [10.164, 8.234, 9.918], [6.64, 1.864, 7.594], [7.368, 5.939, 6.524], [2.339, 3.372, 12.461], [2.258, 3.243, 14.072], [0.077, 3.882, 10.204], [0.411, 10.53, 11.79], [9.496, 8.738, 6.851], [3.752, 9.564, 6.196], [1.523, 3.654, 7.152], [7.062, 0.799, 14.77], [0.528, 2.366, 9.85], [4.486, 4.171, 10.672], [0.493, 5.216, 5.456], [6.33, 8.316, 12.854], [6.892, 3.44, 7.316], [2.481, 1.622, 14.368], [9.544, 8.254, 8.412], [1.056, 6.641, 6.082], [9.351, 7.142, 10.799], [10.14, 9.652, 10.619], [2.002, 10.228, 11.805], [3.296, 7.754, 8.06], [2.926, 1.389, 6.935], [8.011, 1.134, 7.196], [6.892, 3.213, 11.254], [5.314, 2.974, 11.424], [10.473, 7.84, 5.899], [5.292, 7.533, 6.164], [9.605, 1.288, 7.168], [10.063, 10.273, 6.786], [5.253, 0.522, 9.858], [0.107, 3.94, 6.448], [7.954, 8.522, 6.309], [10.096, 2.412, 6.06], [5.551, 6.907, 12.295], [2.827, 10.071, 19.278], [9.326, 6.769, 17.529], [1.406, 4.526, 21.61], [8.126, 1.025, 22.991], [4.075, 2.29, 16.139], [4.124, 8.031, 21.416], [2.879, 1.027, 23.001], [5.54, 2.777, 21.891], [0.749, 9.601, 16.261], [1.228, 9.916, 18.095], [1.28, 2.942, 18.328], [9.376, 4.529, 21.405], [0.044, 2.782, 19.846], [9.375, 1.028, 21.409], [4.175, 2.78, 23.367], [5.338, 9.873, 19.728], [4.125, 1.031, 21.413], [0.292, 6.277, 21.891], [0.077, 6.318, 19.727], [7.077, 9.867, 15.577], [4.831, 3.604, 17.428], [9.374, 8.028, 21.406], [1.405, 8.029, 21.611], [7.573, 1.131, 17.778], [9.423, 2.78, 23.365], [6.983, 9.778, 23.415], [6.982, 6.273, 23.42], [6.395, 9.889, 17.642], [5.54, 9.777, 21.893], [5.826, 1.79, 15.192], [-0.08, 4.357, 17.778], [1.732, 2.777, 23.426], [8.942, 7.746, 19.412], [8.979, 1.018, 19.209], [2.072, 7.873, 18.322], [1.733, 9.778, 23.426], [7.926, 9.39, 18.882], [2.877, 8.027, 23.003], [6.654, 1.027, 21.6], [4.125, 4.535, 21.416], [1.405, 1.027, 21.613], [4.974, 8.486, 17.551], [0.292, 2.777, 21.895], [5.378, 2.781, 19.767], [4.117, 4.399, 19.216], [4.691, 6.298, 19.584], [9.424, 9.773, 23.366], [8.129, 8.024, 22.992], [9.001, 4.539, 19.332], [6.981, 2.775, 23.414], [4.07, 1.127, 19.327], [3.986, 8.206, 19.167], [0.291, 9.776, 21.894], [1.0, 6.216, 17.826], [6.655, 4.527, 21.601], [0.571, 6.031, 12.555], [7.622, 4.658, 17.677], [8.341, 1.78, 14.772], [6.651, 8.025, 21.607], [2.877, 4.527, 23.002], [9.424, 6.274, 23.362], [8.128, 4.524, 22.99], [-0.095, 9.668, 19.604], [-0.002, 1.199, 17.856], [4.174, 6.278, 23.377], [8.077, 2.815, 19.554], [1.732, 6.278, 23.422], [-0.014, 5.529, 14.593], [2.388, 4.83, 18.234], [7.093, 6.967, 16.174], [4.176, 9.78, 23.372], [5.538, 6.275, 21.898], [2.816, 2.743, 19.62], [1.083, 6.387, 15.835], [0.103, 0.952, 15.211], [4.97, 0.873, 17.529], [7.88, 6.224, 19.801], [10.252, 10.406, 13.212], [6.985, 3.854, 13.9], [7.417, 7.905, 14.557], [6.662, 2.875, 18.134], [8.543, 4.068, 10.679], [8.744, 5.09, 15.414], [3.034, 8.776, 12.482], [3.32, 1.276, 12.569], [1.495, 4.73, 11.414], [2.449, 1.611, 17.225], [3.332, 3.883, 15.091], [9.12, 7.209, 13.647]]}, "run_times": ["melt and quench of 2 cells with the learned potential PET-MAD, 64 runs (161 atoms): 1,964 to 5,217 s each on 4 vCPUs (AMD EPYC, Intel Xeon).", "r²SCAN relaxation, 127 runs (161 atoms): 102 to 968 s each on 16 vCPUs (AMD EPYC, Intel Xeon).", "HSE06 single point, 4 runs (161 atoms): 380 to 702 s each on 16 vCPUs (AMD EPYC, Intel Xeon)."]}